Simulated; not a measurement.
{"formula": "Sc14MgHf", "space_group": "P4/mmm", "property": "relaxed structure and formation energy", "method": {"name": "r²SCAN", "program": "dft", "known_error": "On alloys and other crystals with few anions or none in our tests, it missed measured formation enthalpies by 0.05 eV per atom and volumes by 1.5% on average. Its competing phases and elements may have used any of our builds. Put on one zero, their energies agreed within 0.13 meV per atom in nine of ten, but about one magnetic run in fifty ended in another state."}, "notes": ["A learned potential took the relaxation's first steps, and DFT finished it. No distortion of lower symmetry was looked for, except any that an order of spins or orbitals brings, so the crystal may be unstable against one.", "The values with spin–orbit coupling rest on a further run, with no atom moved and the spins started along c. All the others leave it out.", "The hull is built from a list of measured and predicted phases of these elements, in the same method. Most of those were relaxed by a learned potential and then loosely by DFT, which in a few left the potential's cell as it was.", "In our tests the cohesive energies of 22 transition metals missed by 0.4 eV per atom on average, and a compound carries its elements' errors in proportion.", "The states at the Fermi level are averaged over about 0.1 eV.", "A label such as Sc1 counts that element's sites, in the structure's order.", "The formation energy is relative to hcp Sc (ferromagnetic in r²SCAN, unlike the real metal; the moments lower that metal by about 40 meV per Sc atom), hcp Mg and hcp Hf.", "Our list of phases has no other structure of this formula, so none was compared.", "r²SCAN can give a metal moments that are too large, or that the real one lacks, and can choose the wrong order."], "values": {"formation_energy_eV_per_atom": 0.076, "energy_above_hull_meV_per_atom": 82, "cohesive_energy_eV_per_atom": 3.95, "band_gap_eV": 0.0, "states_at_fermi_level_per_eV_per_atom": 1.11, "unenhanced_sommerfeld_coefficient_mJ_per_K2_per_mol_of_atoms": 2.61, "density_g_per_cm3": 3.47, "volume_Å3_per_atom": 24.89, "magnetic_order": "antiferromagnetic", "kind_of_order_is_decided_in_this_method": true, "net_moment_μB_per_formula_unit": 0.0, "formation_energy_with_spin_orbit_eV_per_atom": 0.075, "band_gap_with_spin_orbit_eV": 0.0, "states_at_fermi_level_with_spin_orbit_per_eV_per_atom": 1.11, "dimensions_of_bonding": 3, "is_polar": false, "nearest_neighbours_Å": {"Sc–Hf": 3.21, "Sc–Sc": 3.22, "Sc–Mg": 3.29}, "neighbours": {"Sc1": "12 Sc (4 at 3.30 and 8 at 3.32 Å) [cuboctahedron]", "Sc2": "12 Sc (8 at 3.24 and 4 at 3.30 Å) [cuboctahedron]", "Sc3": "8 Sc at 3.25 Å, 2 Mg at 3.30 Å and 2 Hf at 3.30 Å [cuboctahedron]", "Sc4": "12 Sc (8 at 3.28 and 4 at 3.30 Å) [cuboctahedron]", "Sc5": "1 Hf at 3.21 Å, 10 Sc at 3.22 to 3.38 Å and 1 Mg at 3.29 Å [cuboctahedron]", "Mg": "12 Sc (8 at 3.29 and 4 at 3.30 Å) [cuboctahedron]", "Hf": "12 Sc (8 at 3.21 and 4 at 3.30 Å) [cuboctahedron]"}, "lowest_mixture_of_other_formulas": [{"formula": "Sc", "share_of_atoms": 0.779}, {"formula": "Sc4Mg3", "space_group": "I4/mmm", "share_of_atoms": 0.146, "formation_energy_eV_per_atom": -0.036, "structure_is_from": "Alexandria"}, {"formula": "ScHf5", "space_group": "P-62m", "share_of_atoms": 0.075, "formation_energy_eV_per_atom": -0.006, "structure_is_from": "the Materials Project"}], "energy_above_that_mixture_meV_per_atom": 82}, "structure": {"cell": {"a": 6.6, "c": 9.144}, "sites": [["Sc", "1a", 0, 0, 0], ["Sc", "1c", 0.5, 0.5, 0], ["Sc", "2e", 0, 0.5, 0.5], ["Sc", "2f", 0, 0.5, 0], ["Sc", "8r", 0.256, 0.256, 0.2527], ["Mg", "1b", 0, 0, 0.5], ["Hf", "1d", 0.5, 0.5, 0.5]], "relaxed_in": "r²SCAN", "before_relaxation": {"source": "a calculated one from the Alexandria database", "space_group": "P4/mmm", "cell": {"a": 6.504, "c": 9.154}, "sites": [["Sc", "1a", 0, 0, 0], ["Sc", "1c", 0.5, 0.5, 0], ["Sc", "2e", 0, 0.5, 0.5], ["Sc", "2f", 0, 0.5, 0], ["Sc", "8r", 0.2557, 0.2557, 0.2524], ["Mg", "1b", 0, 0, 0.5], ["Hf", "1d", 0.5, 0.5, 0.5]]}}, "run_times": {"relaxation_and_ground_state": ["The learned potential PET-MAD, first guess at the structure, which DFT may not use (16 atoms): 12 s on 4 vCPUs (Intel Xeon).", "r²SCAN single point, 17 runs (16 atoms): from 24 s (108 k-points, light settings) to 3.5 min (108 k-points, spin-polarised, light settings) on 4 vCPUs (Intel Xeon), summing to 32 min.", "r²SCAN single point, 45 runs (spin-polarised): from 16 s to 2.0 min (both of those: 16 atoms, 108 k-points, light settings) on 16 vCPUs, summing to 38 min.", "r²SCAN relaxation, 2 runs (spin-polarised): 56 s (16 atoms, 96 k-points, 5 steps) and 2.3 min (32 atoms, 294 k-points, 4 steps) on 16 vCPUs (AMD EPYC).", "r²SCAN single point with band energies (32 atoms, 294 k-points, bands at 40 k-points, spin-polarised): 1.9 min on 16 vCPUs (AMD EPYC).", "r²SCAN single point with density of states (32 atoms, 36 k-points, 288-point k-mesh for the density of states, spin-polarised): 40 s on 16 vCPUs (AMD EPYC).", "r²SCAN+SOC single point with density of states (32 atoms, 36 k-points, 288-point k-mesh for the density of states): 3.6 min on 16 vCPUs (AMD EPYC).", "Together these used 15 vCPU-hours."]}}